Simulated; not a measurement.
{"formula": "Ba4RhPt", "space_group": "C2/c", "property": "Bader charges", "method": {"name": "r²SCAN+rVV10, with Bader's analysis of the density", "program": "our DFT code", "known_error": "In our tests on over 100 crystals, our DFT code's and VASP's mean charges of an element differed by 0.01 e in the median, and by about 0.3 e at most, in perchlorates, where our DFT code's match a calculation with all the electrons."}, "notes": ["Sites are numbered by element in the order of the structure's list, and are given only where an element's atoms differ by 0.05 e or more.", "A Bader charge is not an oxidation state: in a salt it's usually smaller, and in an alloy it also counts how the atoms share the space.", "Our own script averages the atoms' charges, and gives any maximum of the density on a bond between two like atoms of a non-metal or metalloid to those atoms.", "The values leave out spin–orbit coupling."], "caution": "Some of these results are doubtful; see the notes after them.", "values": {"mean_charges_e": null}, "structure": {"cell": {"a": 9.066, "b": 17.66, "c": 7.692, "beta": 126.13}, "sites": [["Ba", "8f", 0.244, 0.1844, 0.2531], ["Ba", "8f", 0.2471, 0.0511, 0.745], ["Rh", "4e", 0, 0.0859, 0.25], ["Pt", "4e", 0, 0.5731, 0.25]], "relaxed_in": "r²SCAN+rVV10", "starting_structure": "a calculated one from the Alexandria database"}, "ground_state": {"method": "r²SCAN+rVV10", "program": "our DFT code", "energy_above_hull_meV_per_atom": 33, "magnetic_order": "ferromagnetic", "kind_of_order_is_decided_in_this_method": false}, "notes_on_the_results": {"notes": ["A run for this analysis departs from the ground state's: a moment differs by 0.62 μB. So one of the two isn't converged, or they are in different states. For that reason its figures, which follow, don't count as the crystal's values.", "Bader charges, in e, as each element's mean: Ba +0.85, Rh −1.75 and Pt −1.67.", "Where an element's atoms differ, their charges by site are: Ba1 +0.69 and Ba2 +1.02.", "The atoms' regions have mean volumes, in Å³, of: Ba 41.1, Rh 41.9 and Pt 42.4.", "The remaining notes are on the crystal's structure and ground state.", "Another structure of this formula, one from Alexandria in space group P2_1/c, lies 10 meV per atom below the crystal.", "The magnetic order is undecided, since a rougher run with opposed spins, which are slight within the atomic spheres, ended near or below parallel spins and wasn't followed up. DFT often gives a metal weak moments that the real one lacks, so this one's may not be real."]}, "run_times": {"this_property": ["Our DFT code, r²SCAN+rVV10 single point with Bader charges, 2 runs (12 atoms, 189 k-points, spin-polarised): 3.3 to 3.6 min each on 16 vCPUs (Intel Xeon)."]}}